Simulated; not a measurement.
{"formula": "Ba2Pt3Sn4Ge", "space_group": "P-4m2", "property": "plasma frequency and Fermi velocity", "method": {"name": "r²SCAN", "program": "The DFT code and BoltzTraP2 26.3.1", "known_error": "In our tests on 28 metals, its plasma frequencies missed the measured ones by 13% in the median and were mostly too high, most of all in the magnets Fe and FeSn, at 1.7 and 2.6 times the measured."}, "notes": ["BoltzTraP2 interpolated the bands from 228 irreducible k-points. The sums over the Fermi surface are at 300 K, without spin–orbit coupling. The plasma frequency is Drude's, unscreened. All electrons are taken to have one mean free path λ, which isn't calculated. Correlations that make electrons heavier are left out."], "values": {"plasma_frequency_eV": 3.47, "rms_fermi_velocity_1e5_m_per_s": 5.16, "resistivity_times_mean_free_path_1e-16_ohm_m2": 22.9, "lowest_plasma_frequency_eV": 2.02, "highest_plasma_frequency_eV": 4.0, "resistivity_times_mean_free_path_along_best_axis_1e-16_ohm_m2": 17.9, "resistivity_times_mean_free_path_along_worst_axis_1e-16_ohm_m2": 52.9}, "structure": {"cell": {"a": 4.799, "c": 10.747}, "sites": [["Ba", "2g", 0, 0.5, 0.2455], ["Pt", "1a", 0, 0, 0], ["Pt", "2g", 0, 0.5, 0.62], ["Sn", "1c", 0.5, 0.5, 0.5], ["Sn", "1d", 0, 0, 0.5], ["Sn", "2g", 0, 0.5, 0.8699], ["Ge", "1b", 0.5, 0.5, 0]], "relaxed_in": "r²SCAN", "starting_structure": "a calculated one from the Alexandria database"}, "ground_state": {"method": "r²SCAN", "program": "dft", "energy_above_hull_meV_per_atom": 40, "magnetic_order": "none"}, "notes_on_the_results": {"notes": ["The plasma frequency is 4.00 eV in the ab plane and 2.02 along c, with a root mean square of 3.47. On their own k-mesh, these sums have 0.43 states per eV and atom at the Fermi level.", "The resistivity times λ is 17.9 × 10⁻¹⁶ Ω m² in the ab plane and 52.9 along c, with a harmonic mean of 22.9."]}, "run_times": {"this_property": ["r²SCAN single point with band energies (10 atoms, 192 k-points, bands at 40 k-points): 29 s on 4 vCPUs (AMD EPYC).", "r²SCAN single point with band energies, 4 runs (10 atoms, 192 k-points): from 17 s (bands at 92 k-points) to 41 s (bands at 320 k-points) on 16 vCPUs (AMD EPYC), summing to 1.9 min.", "BoltzTraP2, band interpolation and Boltzmann transport, 3 runs (10 atoms, 5 bands): from 3 s (228 irreducible k-points) to 5 s (92 irreducible k-points) on 4 vCPUs (AMD EPYC), summing to 13 s.", "Together these used 33 vCPU-minutes."]}}